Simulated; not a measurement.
{"formula": "YCuO2", "space_group": "P6_3/mmc", "property": "surface energy and band edges", "of": {"face": "(1 0 -1 0)", "termination": "CuO2, with 2 Y at 1.02 Å beneath it as cut"}, "method": {"name": "r²SCAN on a slab, with HSE06 for the band edges that are marked so", "program": "dft", "known_error": "In our tests on ten faces, ionisation energies were on average 0.4 eV off in HSE06 and 0.8 in r²SCAN, and up to 1.1 and 1.7 too low (MgO), and seven faces' affinities 0.3 and 0.4 eV off on average, and up to 0.9 and 1.2; the surface energy is untested."}, "notes": ["The band edges are the crystal's own, and leave out the face's states in the gap.", "The cut breaks 10.0 Y–O (2.28 Å) bonds per nm², for the two new faces together.", "The slab is bare and stoichiometric. A learned potential (PET-OMat) chose its cut and starting positions, from which r²SCAN relaxed it, with its middle held. A reconstruction may have been missed.", "The remaining notes are on the crystal's structure and ground state.", "r²SCAN binds monovalent Cu in oxides too weakly against divalent Cu and the metal, by about 0.1 eV for each Cu atom in our test against measurement. So it makes Cu₂O unstable against CuO and Cu, though the real one is stable.", "r²SCAN puts Cu's and Ag's filled d levels too high, so such a compound's gap is typically 0.8 to 1.5 eV too narrow, and can close."], "values": {"surface_energy_J_per_m2": 0.88, "ionisation_energy_eV": 5.1, "electron_affinity_eV": 2.13, "ionisation_energy_hse06_eV": 5.76, "electron_affinity_hse06_eV": 1.82, "gap_at_face_eV": 2.47, "filled_surface_states_above_valence_top_eV": 0.29, "empty_surface_states_below_conduction_bottom_eV": 0.2, "tensile_surface_stress_averaged_over_directions_N_per_m": 0.3, "outer_atoms_move_out_from_slab_middle_A": {"Cu": -0.14, "O": -0.12}}, "structure": {"cell": {"a": 3.533, "c": 11.329}, "sites": [["Y", "2a", 0, 0, 0], ["Cu", "2c", "1/3", "2/3", 0.25], ["O", "4f", "1/3", "2/3", 0.0904]], "relaxed_in": "r²SCAN", "starting_structure": "a calculated one from the Materials Project", "slab": {"atoms": 48, "thickness_A": 18.4, "surface_cell": {"a": 3.53, "b": 11.33, "gamma": 90.0}}}, "ground_state": {"method": "r²SCAN", "program": "dft", "energy_above_hull_meV_per_atom": 20, "magnetic_order": "none"}, "run_times": {"this_property": ["The learned potential PET-OMat, screening and relaxations of candidate slabs, 3 runs (at most 128 atoms): from 68 s (1 face) to 13 min (13 faces) on 16 vCPUs, summing to 16 min.", "r²SCAN relaxation in a fixed cell, 6 runs (cell with vacuum): from 56 s (32 atoms, 10 k-points, 5 steps) to 11 min (112 atoms, 4 k-points, 6 steps) on 16 vCPUs, summing to 29 min.", "r²SCAN single point, 5 runs: from 13 s (8 atoms, 96 k-points) to 1.7 min (32 atoms, 12 k-points, cell with vacuum) on 4 vCPUs, summing to 3.7 min.", "r²SCAN single point, 7 runs (cell with vacuum): from 33 s (64 atoms, 4 k-points) to 3.5 min (112 atoms, 6 k-points) on 16 vCPUs, summing to 8.7 min.", "r²SCAN single point with band energies, 3 runs (cell with vacuum): from 69 s (48 atoms, 12 k-points, bands at 23 k-points) to 13 min (96 atoms, 6 k-points, bands at 17 k-points) on 16 vCPUs, summing to 19 min.", "r²SCAN single point with band energies, 2 runs (8 atoms, bands at 1 k-point): 5 s (72 k-points) and 6 s (98 k-points) on 4 vCPUs.", "HSE06 single point with band energies (8 atoms, 98 k-points, bands at 2 k-points): 15 s on 16 vCPUs (AMD EPYC).", "HSE06 single point (32 atoms, 8 k-points, cell with vacuum): 6.9 min on 16 vCPUs (Intel Xeon).", "HSE06 single point, 2 runs (4 k-points, cell with vacuum): 21 min (64 atoms) and 1.9 h (72 atoms) on 32 vCPUs (AMD EPYC).", "Together these used 95 vCPU-hours.", "These runs were for 3 cuts of its faces together."]}}